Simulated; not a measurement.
{"fragment": "PtO(CH2CHCH2)", "formula": "PtC3H5O", "face": "Pt(111)", "about": "Part of a network of reactions for the thermal atomic layer deposition of Pt on itself. The slab was cut from the crystal at rev-vdW-DF2's lattice (a = 3.954 Å), and is 6.8 Å thick, with its lowest 50% of atoms held. In rev-vdW-DF2's tests of this slab with Cl, CO and an adatom, a finer k-mesh than the energies' moved an energy of adsorption by up to 0.02 eV (1.5%), a wider cell (where the site was the same) by 0.03 eV (1.7%), and more held layers by 0.04 eV (2.7%), where the percentages are of those energies' mean size.", "method": "Plane-wave PAW DFT. rev-vdW-DF2 made the structures and vibrations, from starts that learned potentials proposed, and r²SCAN+rVV10, optB88-vdW and RPBE are single points on those structures. optB88-vdW is close kin to rev-vdW-DF2, so their agreement shows little, and RPBE has no dispersion, so it binds large fragments too weakly. A star marks what is adsorbed. Each fragment is alone in its cell on a clean face, where a film that grows is crowded and rough. Energies are electronic, with no zero-point energy unless they say so. The slab is Pt76, with its lowest 38 atoms held, in a cell of 1.29 nm² by 25 Å, with a dipole correction. Its k-mesh is 2×2 shifted for structures and 3×3 shifted for energies, which are extrapolated from a Gaussian smearing of 0.2 eV. Each energy had a search for lower electronic states. rev-vdW-DF2's also tested for a magnet, and the other methods have spin only where it found one. Free molecules and solids were relaxed in rev-vdW-DF2 too, in cells and meshes of their own, and each method has one cutoff for them and the slab. Atoms count as bonded within 1.22 times the sum of their covalent radii plus 0.1 Å, and hollows of different stacking aren't told apart. Wavenumbers are with the slab held still, so by the reduced mass the stretch of a bond to one of its atoms is too low, by up to about half where that atom is much the lighter.", "search": "The learned potential PET-MAD relaxed 112 starts, which were made by docking it at random sites. It then tried 96 changes to the lowest. Another learned potential relaxed 144 more starts. DFT relaxed 5 of the proposed structures.", "known_errors": ["Against 9 binding energies of H, O and small molecules on Ru, Rh and Ir, derived from measurements, the mean absolute error was 0.33 eV (29% of the mean size) in rev-vdW-DF2, 0.49 (43%) in r²SCAN+rVV10, 0.33 (29%) in optB88-vdW and 0.29 (25%) in RPBE. In rev-vdW-DF2, all of them were too strong. RPBE's error is mostly that of NH₃ and two alkanes, which it binds too weakly or not at all. In rev-vdW-DF2, 7 differences between them of over 0.2 eV (0.61 on average) were 25% off, and 100% had the right sign. So rev-vdW-DF2 missed our pass mark (0.2 eV and 25%, with differences under 50% off and 85% right in sign). Trends between faces are barely tested. No measured case had a halogen, a precursor or a large ligand, or was on Mo or a compound.", "In all 26 whole reactions that were checked against tabulated enthalpies (of metal halides, carbonyls and RuO₄), all four methods put the way from the gaseous precursor to the film too far uphill, by a mean 1.6 to 1.9 eV a molecule (47% to 57% of the mean size). Their spread doesn't show this error, and how it's shared among the steps is unknown.", "A random 75 early fragments were searched again, about three times as hard and from another seed. In rev-vdW-DF2 that found a state over 0.1 eV lower (3% of a mean formation energy) in 6 of them, by at most 0.8 eV. The larger ones among them had had about 50 to 65 starts on PET-MAD, where later ones have 112."], "first_starts_that_became_something_else_on_PET-MAD": {"Pt(CH2CHCH2)* + O*": 2}, "formation_energy_eV": {"reaction": "Pt(solid) + 3 CH4(g) + H2O(g) → PtO(CH2CHCH2)* + 4.5 H2(g)", "rev-vdW-DF2": 4.04, "r²SCAN+rVV10": 4.12, "optB88-vdW": 3.96, "RPBE": 5.41, "range": "1.45 eV, 33% of their mean size (0.16 eV without RPBE)", "signs": "agree"}, "in_rev-vdW-DF2": {"bonded": "Pt to 3 Pt; C to 1 Pt; O to 2 Pt", "bonds_to_the_slab_Å": {"Pt1–Pt(s)": [2.58, 2.65, 2.68], "C2–Pt(s)": [2.1], "O10–Pt(s)": [2.06, 2.08]}, "own_bonds_Å": {"Pt1–C5": 2.15, "C2–C5": 1.49, "Pt1–C7": 2.09, "C5–C7": 1.44, "Pt1–O10": 2.17}, "bader_charge_e": -0.39, "bader_charges_e": {"Pt1": 0.29, "C2": -0.04, "C5": -0.05, "C7": -0.09, "O10": -0.72}, "work_function_eV": {"clean": 5.95, "with_it": 5.24}, "d_band_centre_of_the_bonded_atoms_when_clean_eV": -2.18, "largest_move_of_a_slab_atom_Å": 0.21, "wavenumbers_cm-1": "65 77 88 115 130 223 240 298 340 418 420 468 551 716 750 873 930 944 1001 1061 1160 1179 1345 1402 1437 2945 3004 3006 3031 3089", "poses_and_their_eV_above_it_on_the_structures_mesh": [["Pt to 3 Pt; C to 1 Pt; O to 2 Pt", 0.0], ["Pt to 4 Pt; C to 1 Pt (×2); O to 1 Pt", 0.03], ["Pt to 3 Pt; O to 2 Pt", 0.05], ["Pt to 3 Pt; C to 1 Pt; O to 1 Pt", 0.11], ["Pt to 4 Pt; C to 1 Pt; O to 1 Pt", 0.16]], "structure_Å": "Pt1 0.00 0.00 1.97; C2 1.13 2.90 2.30; H3 2.20 2.72 2.52; H4 0.85 3.92 2.59; C5 0.25 1.89 2.95; H6 -0.76 2.25 3.19; C7 0.78 0.81 3.73; H8 1.86 0.69 3.81; H9 0.20 0.42 4.58; O10 0.32 -2.10 1.55; Pt(s) -0.93 -1.53 0.02; Pt(s) -1.23 1.38 0.03; Pt(s) 1.55 0.26 -0.09; Pt(s) 1.06 2.97 0.20; Pt(s) 1.77 -2.53 0.12"}, "run_times": ["a search for a fragment's poses with the learned potential PET-MAD (86 atoms): 884 s on 16 vCPUs (Intel Xeon).", "relaxations with a learned potential, and not DFT (86 atoms): 22 s on one shared H100.", "rev-vdW-DF2 relaxation of a slab, 6 runs (76 to 86 atoms): 85 to 624 s each on 16 vCPUs (AMD EPYC, Intel Xeon).", "rev-vdW-DF2 single point on a slab, with a search for lower electronic states, 4 runs (76 to 86 atoms): 26 to 1,381 s each on 16 vCPUs (AMD EPYC, Intel Xeon).", "r²SCAN+rVV10 single point on a slab, with a search for lower electronic states, 2 runs (76 to 86 atoms): 197 to 201 s each on 16 vCPUs (AMD EPYC).", "optB88-vdW single point on a slab, with a search for lower electronic states, 2 runs (76 to 86 atoms): 106 to 112 s each on 16 vCPUs (AMD EPYC).", "RPBE single point on a slab, with a search for lower electronic states, 2 runs (76 to 86 atoms): 77 to 88 s each on 16 vCPUs (Intel Xeon).", "rev-vdW-DF2 force constants of an adsorbate by finite differences in the DFT code, 2 runs (86 atoms): 810 to 2,011 s each on 16 vCPUs (Intel Xeon)."]}